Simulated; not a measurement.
{"series": "F in place of N at the dislocations of GaN", "what_changes": "the dislocation", "about": "These values are gathered from the members' own records, and the series may have further members that aren't given here. A pair of members is compared in the methods that have both. The methods disagree on it if two put it in opposite orders, each by more than any stated margin, and it's otherwise too close to tell if one is within that margin. Signs are counted likewise. A percentage is null where the mean size is within the margin. Agreement between methods doesn't show that they're right.", "quantities": [{"quantity": "the binding energy at the best place found, with the Fermi level at mid-gap unless a note says otherwise, in eV (positive for attraction)", "methods_and_checks": ["Plane-wave PAW DFT, on periodic arrays of dislocations 1 to 4 nm apart. r²SCAN relaxed the structures, and the other methods are single points. This kind of calculation missed its small check against measurements. In Si, r²SCAN binds neutral O 44% and neutral B 90% more strongly than measured, and neutral Au 53% more weakly, though measurements average over sites. A weaker check of sites, mostly against images of nitride alloys, passed with 9 of 10: in eight cases in GaN, AlN and diamond (four from one experiment) r²SCAN puts the solute on the observed side of the core, as its size alone would, and in GaN it picks the dislocation that gathers more Al, but not the one that gathers more Mg. Binding energies in other hosts, and the charge levels, are unchecked."], "members": [{"member": "perfect basal screw dislocation (shuffle set)", "note": "Its charge is +2 at the core and +2 in the perfect crystal.", "r²SCAN": 1.4, "HSE06": 1.43, "dielectric-dependent r²SCAN hybrid": 1.52}, {"member": "threading edge (a-type) dislocation (5/7 ring)", "note": "Its charge is 0 at the core and +2 in the perfect crystal. Its Fermi level is 51% of the way up the gap.", "r²SCAN": 2.84, "HSE06": 2.5, "dielectric-dependent r²SCAN hybrid": 2.85}, {"member": "threading edge (a-type) dislocation (8 ring)", "note": "Its charge is 0 at the core and +2 in the perfect crystal. Its record lists doubts.", "r²SCAN": 2.66, "HSE06": 2.37, "dielectric-dependent r²SCAN hybrid": 2.48}, {"member": "threading screw (c-type) dislocation", "note": "Its charge is +2 at the core and +2 in the perfect crystal.", "r²SCAN": 2.31, "HSE06": 2.34, "dielectric-dependent r²SCAN hybrid": 2.45}, {"member": "threading mixed (a+c) dislocation", "note": "Its charge is +2 at the core and +2 in the perfect crystal. Its record lists doubts.", "r²SCAN": 2.57, "HSE06": 2.62, "dielectric-dependent r²SCAN hybrid": 2.76}], "agreement": {"margin": 0.03, "all methods": {"on_each_member's_sign": {"agree": 5, "disagree": 0}, "on_each_pair's_order": {"agree": 7, "disagree": 2, "too_close_to_tell": 1}}, "HSE06 against r²SCAN": {"on_each_member's_sign": {"agree": 5, "disagree": 0}, "on_each_pair's_order": {"agree": 7, "disagree": 2, "too_close_to_tell": 1}, "mean_difference": -0.104, "mean_absolute_difference_as_percent_of_the_mean_size": 6.3, "mean_absolute_difference_in_changes_between_members_as_percent_of_their_mean_size": 34.1}, "dielectric-dependent r²SCAN hybrid against r²SCAN": {"on_each_member's_sign": {"agree": 5, "disagree": 0}, "on_each_pair's_order": {"agree": 8, "disagree": 1, "too_close_to_tell": 1}, "mean_difference": 0.056, "mean_absolute_difference_as_percent_of_the_mean_size": 5.4, "mean_absolute_difference_in_changes_between_members_as_percent_of_their_mean_size": 26.9}}}]}